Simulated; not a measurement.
{"formula": "Ni9SnSb2", "space_group": "P4/mmm", "property": "orbital make-up of the electronic states", "method": {"name": "r²SCAN, with Löwdin's projections of the states", "program": "our DFT code", "known_error": "In our tests on 61 crystals, our DFT code and VASP agreed within 0.05 eV on a centre and 1 point on a share nine times in ten, but another choice of orbitals often changes a share by 10 to 60% of itself, and typically moves a centre by 0.1 eV, or by 0.3 for an early metal's d and 0.7 for a metal's p."}, "notes": ["Our DFT code projects the states on free atoms' orbitals, made orthogonal by Löwdin's method, and our own script averages over energy, so counts and shares are approximate.", "A shell's centre is the mean energy of the middle 80% of its filled states, over all its element's atoms, and its marks are the means around their 10% and 90% points. Its count includes its share of the bonds, so a formally empty shell has one too.", "Energies are from the Fermi level, and states are counted down to −12 eV, or −17 for Sn 5s, Sn 5p, Sb 5s and Sb 5p. A shell may have gaps between its marks, so its centre is a mean and needn't be a level. Weight in a distant band can pull a mark far out, and the centre too.", "Densities of states are of both spins, and are converged to about 5%, except beside narrow peaks and in dips. Those at the Fermi level are averaged over about 0.1 eV, so beside a steep edge they take in its tail.", "The rest of the states lies in shells that aren't named, such as most elements' outer s, or in no orbital, as between the atoms. Most metals' empty p shells aren't projected on, so their neighbours' counts and shares take in part of that weight.", "These states are calculated without spin–orbit coupling, which would split Sb 5p and Sn 5p."], "structure": {"cell": {"a": 3.691, "c": 11.057}, "sites": [["Ni", "1a", 0, 0, 0], ["Ni", "2e", 0, 0.5, 0.5], ["Ni", "2g", 0, 0, 0.335], ["Ni", "4i", 0, 0.5, 0.168], ["Sn", "1c", 0.5, 0.5, 0], ["Sb", "2h", 0.5, 0.5, 0.3327]], "relaxed_in": "r²SCAN", "starting_structure": "a calculated one from the Alexandria database"}, "values": {"filled_shells": {"Ni 3d": {"electrons_per_atom": 8.9, "centre_eV": -2.05, "lower_mark_eV": -3.8, "upper_mark_eV": -0.8}, "Sn 5s": {"electrons_per_atom": 1.5, "centre_eV": -8.83, "lower_mark_eV": -10.8, "upper_mark_eV": -3.5}, "Sn 5p": {"electrons_per_atom": 3.0, "centre_eV": -4.75, "lower_mark_eV": -7.5, "upper_mark_eV": -2.3}, "Sb 5s": {"electrons_per_atom": 1.6, "centre_eV": -11.13, "lower_mark_eV": -12.8, "upper_mark_eV": -4.6}, "Sb 5p": {"electrons_per_atom": 3.5, "centre_eV": -5.54, "lower_mark_eV": -7.7, "upper_mark_eV": -2.6}}, "states_at_the_fermi_level_per_eV_per_atom": 0.65, "mean_states_per_eV_per_atom_in_ranges_from_the_fermi_level": {"−1.5 to 0 eV": 1.71, "−0.3 to 0 eV": 0.41, "0 to 0.3 eV": 0.87, "0 to 1.5 eV": 0.48}, "shares_at_the_fermi_level_percent": {"Ni 3d": 79, "Sb 5p": 13, "Sn 5p": 4, "the rest": 4}, "states_at_the_fermi_level_per_eV_per_atom_of_its_element": {"Ni 3d": 0.68, "Sn 5s": 0.012, "Sn 5p": 0.28, "Sb 5s": 0.015, "Sb 5p": 0.49}}, "ground_state": {"method": "r²SCAN", "program": "our DFT code", "energy_above_hull_meV_per_atom": 22, "magnetic_order": "none"}, "notes_on_the_results": {"notes": ["Within 1.5 eV of the Fermi level the density of states, per eV and atom and averaged over about 0.1 eV, is highest (4.38) at the lower end of that range. Within 1.5 eV of the Fermi level it is lowest (0.28) at the upper end of that range."]}, "run_times": {"this_property": ["Our DFT code, r²SCAN single point with density of states (12 atoms, 400 k-points, 1,944-point k-mesh for the density of states): 31 s on 16 vCPUs (AMD EPYC)."]}}